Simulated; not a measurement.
{"formula": "Ti2WCo", "space_group": "P4/mmm", "property": "magnetic ground state among collinear orders", "method": {"name": "r²SCAN", "program": "dft", "known_error": "On metals of V to Ni other than oxides and halides in our tests, it told rightly whether a magnet has a net moment or is an antiferromagnet in 82 of 96, made strong magnets' net moments 14% too large on average, and gave moments to 13 of 22 that have no magnetic order. Its competing phases and elements may have used any of our builds. Put on one zero, their energies agreed within 0.13 meV per atom in nine of ten, but about one magnetic run in fifty ended in another state."}, "notes": ["The moments are spins alone, and a site's is that within a sphere whose radius is about 0.4 of its atom's shortest bond.", "The values with spin–orbit coupling rest on a further run, with no atom moved and the spins started along c. All the others leave it out.", "r²SCAN puts the magnetic metals Cr, Fe and Co too low in energy beside many of their compounds, so one that has been made can seem unstable, most of all where that element is among its competing phases.", "Plain r²SCAN's moments in the antiferromagnetic metals that we tested were about right where the measured ones are large, but 1 to 2 μB too high where those are about 2 μB or less. Plain r²SCAN also gives moments, small or large, to many metals that have no magnetic order."], "caution": "Some of these results are doubtful; see the notes after them.", "values": {"magnetic_order": "antiferromagnetic", "kind_of_order_is_decided_in_this_method": false, "net_moment_μB_per_formula_unit": 0.0, "site_moments_μB": {"Ti": [0.21, -0.21], "Co": [1.23, -1.23]}, "with_spin_orbit": {"sizes_of_spin_moments_μB": {"Ti": 0.21, "Co": 1.25}}, "without_it_on_the_same_k_points": {"sizes_of_spin_moments_μB": {"Ti": 0.21, "Co": 1.24}}, "list_of_orders": [{"order": "parallel spins", "energy_meV_per_magnetic_atom": 0}, {"order": "the ground state's order (spins opposed in none of the Co–Co pairs at 3.07 Å, none at 4.35 Å, none at 6.15 Å and all at 6.20 Å)", "energy_meV_per_magnetic_atom": 0.9}, {"order": "spins opposed in half of the Co–Co pairs at 3.07 Å, all at 4.35 Å, none at 6.15 Å and none at 6.20 Å", "energy_meV_per_magnetic_atom": 71}, {"order": "spins opposed in 1/4 of the Co–Co pairs at 3.07 Å, half at 4.35 Å, half at 6.15 Å and none at 6.20 Å", "energy_meV_per_magnetic_atom": 74}, {"order": "spins opposed in all of the Co–Co pairs at 3.07 Å, none at 4.35 Å, none at 6.15 Å and none at 6.20 Å", "energy_meV_per_magnetic_atom": 128}]}, "structure": {"cell": {"a": 3.078, "c": 6.183}, "sites": [["Ti", "2g", 0, 0, 0.2601], ["W", "1c", 0.5, 0.5, 0], ["Co", "1d", 0.5, 0.5, 0.5]], "relaxed_in": "r²SCAN", "starting_structure": "a calculated one from the Alexandria database"}, "ground_state": {"method": "r²SCAN", "program": "dft", "energy_above_hull_meV_per_atom": 79}, "notes_on_the_results": {"notes": ["By their coarse meshes of k-points, the list's energies can be several meV off.", "The magnetic order is undecided, since the lowest states are too close to rank with confidence. One of them has a net moment of 0.3 μB per formula unit, and the values are for another. Spins are parallel out to 6.16 Å, and opposed in all of the Co–Co pairs at 6.18 Å and in none at 6.88 Å. The spins form alternating (001) layers, 6.2 Å apart.", "This is the lowest state found from nine collinear starts. The list's distances and energies, per Co, are from rougher runs with fewer k-points, on the structure relaxed from parallel spins. With the two compared states relaxed and with the full k-points, this state lies 3.9 meV per Co below parallel spins. The list leaves out further states, from +83 up."]}}